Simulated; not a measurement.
{"formula": "AuTeI", "space_group": "P2_1/c", "property": "relaxed structure and ground state", "method": {"name": "r²SCAN+D3", "program": "dft", "in_general": "The crystal is relaxed with density functional theory in a plane-wave PAW code, using r²SCAN+D3, with spin. That is r²SCAN, a meta-GGA functional, with the D3(BJ) correction for dispersion forces. DFT starts from a learned potential's guess (PET-MAD or PET-OMat) where that lies near the starting structure, and from the starting structure too where the guess goes far. A few collinear magnetic orders are tried wherever a moment survives, and the relaxation keeps the starting symmetry unless such an order lowers it. All this is at 0 K, for perfectly ordered crystals, without zero-point energy, spin–orbit coupling or a Hubbard U. D3 adds an attraction between pairs of atoms, whose strength goes by their elements and their numbers of neighbours. It is used with Becke–Johnson damping and without its three-body term. D4 has one, but its pair terms differ too, since they depend on charges and have other fitted numbers. In the binding between layers, chains or molecules, that difference outweighed the triples in about half of 38 crystals that we compared. For some elements the pairs' strength can change abruptly with the number of neighbours, which put steps of up to 75 meV per atom in the energies of their measured crystals as we scaled the cells. Such steps turned up with Cr, Mn, Fe, Co, Ni, Ge, Mo, Tc, Ru, Pd, In, Sn, W, Re, Tl and Pb, though seldom with some of them.", "caveats": ["Spin–orbit coupling, which is left out, may narrow this gap. In our tests on 207 iodides, pooled over methods from PBE and r²SCAN to hybrids and G₀W₀, it took 0.2 eV off the gap in the median, and up to 0.5."]}, "structure": {"cell": {"a": 7.308, "b": 7.696, "c": 7.315, "beta": 105.67}, "sites": [["Au", "4e", 0.0331, 0.137, 0.2672], ["Te", "4e", 0.1741, 0.6351, 0.9863], ["I", "4e", 0.3223, 0.088, 0.1084]], "relaxed_in": "r²SCAN+D3", "starting_structure": "a measured one from the Crystallography Open Database", "before_relaxation": {"space_group": "P2_1/c", "cell": {"a": 7.313, "b": 7.624, "c": 7.255, "beta": 106.26}, "sites": [["Au", "4e", 0.0346, 0.1395, 0.263], ["Te", "4e", 0.172, 0.6301, 0.991], ["I", "4e", 0.3242, 0.0857, 0.1108]]}}, "values": {"volume_Å3_per_atom": 33.01, "density_g_per_cm3": 7.57, "formation_energy_eV_per_atom": -0.126, "band_gap_eV": 1.08, "least_direct_gap_eV": 1.13, "magnetic_order": "none"}, "measured": ["Measured at an unlisted temperature: a = 7.313 Å, b = 7.624 Å, c = 7.255 Å and β = 106.26° (Fenner and Mootz, Journal of Solid State Chemistry, 1978; COD 1510182). The relaxed volume is 2.0% larger. In the measured cell, the relaxed fractional coordinates put every atom within 0.06 Å of its measured place."], "notes_on_the_results": {"notes": ["Relaxed AuTeI: space group P2_1/c, 12 atoms in the primitive cell, 33.01 Å³ per atom, 7.57 g/cm³", "Neighbours: Au has 3 Te (1 at 2.65, 1 at 2.67 and 1 at 2.70 Å) and 2 I at 2.70 and 3.51 Å [AuTe₃I square, angles 78 to 99°; 1 more I at 3.67 Å]. Te has 3 Au (1 at 2.65, 1 at 2.67 and 1 at 2.70 Å). I has 2 Au at 2.70 and 3.51 Å (80° apart). The shortest Au–Au distance is 3.88 Å.", "The strongest bonds, judged by their lengths, form layers, and the shortest contact between those is I–I at 3.65 Å.", "DFT ends in this structure both from the starting structure and from a learned potential's guess.", "Formation energy: −0.126 eV per atom, from fcc Au (space group Fm-3m), trigonal Te (space group P3_121) and solid I₂ (space group Cmce).", "Magnetism: no moments survive from a start with parallel spins.", "Band gap (r²SCAN+D3): 1.08 eV, indirect, from a point near k = (0.4, 0, 0) to a point near k = (0, 0.4, 0). The least direct gap is 1.13 eV, at a point near k = (0.03, 0.39, 0.08). Spin–orbit coupling, which is left out, may narrow this gap. In our tests on 207 iodides, pooled over methods from PBE and r²SCAN to hybrids and G₀W₀, it took 0.2 eV off the gap in the median, and up to 0.5. Here k is in the reciprocal axes of the conventional cell."]}, "run_times": {"this_calculation": ["r²SCAN+D3 single point, 2 runs (12 atoms, spin-polarised): 23 s (3×3×3 k-mesh) and 24 s (30 k-points) on 4 vCPUs (AMD EPYC).", "r²SCAN+D3 relaxation, 2 runs (12 atoms): 13 s (5×5×5 k-mesh, 4 steps) and 16 s (3×3×3 k-mesh, 10 steps) on 16 vCPUs (AMD EPYC).", "r²SCAN+D3 relaxation, 2 runs (12 atoms, 16 k-points): 14 s (4 steps) and 82 s (6 steps) on 4 vCPUs.", "r²SCAN+D3 single point with band energies, 3 runs (12 atoms, 30 k-points): from 7 s (bands at 45 k-points) to 12 s (bands at 83 k-points) on 16 vCPUs (AMD EPYC), summing to 30 s.", "s-dftd3, D3 dispersion energies at several volumes (12 atoms): 1 s on 4 vCPUs (AMD EPYC).", "Together these used 25 vCPU-minutes."]}}